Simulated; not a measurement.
{"formula": "Sc6BBi2", "space_group": "Fm-3m", "property": "optical response and colour of a metal", "method": {"name": "r²SCAN", "program": "dft", "known_error": "In our tests on 21 metals, its reflectance near 633 nm missed the measured one by 4 percentage points in the median, but by 19 to 28 in copper, TiN and AuAl₂, and in an earlier test by 38 in VN."}, "notes": ["The spectrum is that of independent particles, without local fields or spin–orbit coupling. The free electrons' damping isn't calculated, but taken as 0.1 eV. The transitions between bands are smeared by 0.1 eV, and their lifetimes, which would smooth peaks and dips, are left out.", "A reflectance is a flat surface's at normal incidence, and the colour is that of its mirror reflection in daylight. They and ε are means over polarisations. The film is free-standing and has that mean ε, and the sunlight is AM1.5G. The sphere is far smaller than the wavelength, and a value for a range is a mean over photon energy. The dip is the lowest clear local minimum from 390 to 750 nm, and its place is only rough.", "These are the figures of the magnetic order that is given, and can change much with that order. The plasma energy and colour can be far off if the moments are false.", "The lowest plasmon is taken as the first energy at which ε₁ rises through zero with an ε₂ under 2, or under 5 if that zero is sharp. The strongest peak of energy loss can lie far higher. Over 8 eV ε₁ often grazes zero, so the plasmon can be many eV wide, and another zero could have counted. Its energy hasn't been tested against measurement.", "The remaining notes are on the crystal's structure and ground state.", "r²SCAN can give a metal moments that are too large, or that the real one lacks, and can choose the wrong order."], "structure": {"cell": {"a": 9.262}, "sites": [["Sc", "24e", 0.2516, 0, 0], ["B", "4a", 0, 0, 0], ["Bi", "8c", 0.25, 0.25, 0.25]], "relaxed_in": "r²SCAN", "starting_structure": "a calculated one from the Alexandria database"}, "values": {"unscreened_plasma_energy_of_free_electrons_eV": 2.08, "lowest_plasmon_eV": 14.22, "interband_onset_eV": null, "reflectance_percent": {"450 nm": 42, "550 nm": 50, "633 nm": 49, "650 nm": 48}, "permittivity_at_633_nm": {"ε1": 11, "ε2": 21}, "dip_in_reflectance": {"wavelength_nm": 480, "reflectance_percent": 40}, "interband_ε2": {"0.5 eV": 52, "0.75 eV": 26, "1 eV": 18, "1.25 eV": 11, "1.5 eV": 11, "2 eV": 21, "3 eV": 12, "5 eV": 9.2}, "colour_CIELAB": {"L*": 76, "a*": -2, "b*": 9, "C*": 9}, "sunlight_absorbed_by_an_opaque_piece_percent": 53, "daylight_through_a_10_nm_film_percent": 25, "absorption_of_a_small_sphere_in_water_um2_per_um3": {"400 to 700 nm": 14, "700 to 1350 nm": 6.3}, "mean_interband_ε2_from_800_to_2500_nm": 21}, "ground_state": {"method": "r²SCAN", "program": "dft", "energy_above_hull_meV_per_atom": 76, "magnetic_order": "ferromagnetic"}, "notes_on_the_results": {"notes": ["The mean ε₁ first rises through zero at 0.91 eV, but with an ε₂ of 18 that is too damped to count as a plasmon. The lowest zero that is sharp, or has little loss, is the plasmon at 14.22 eV.", "Up to 8 eV, the mean ε₂ of the transitions between bands has local peaks of 21 at 2.0 eV and 5.1 at 6.9 eV. It is already over 1 at 0.3 eV, the lowest energy that is looked at, so no onset is given. A clear window, in which it stays under 1 just above the plasmon, is looked for only where the plasmon lies under 5 eV.", "Between 0.5 and 5 eV, a small sphere of it in water absorbs with its most prominent peak at 2.48 eV, where its cross-section for each volume is 20 μm² per μm³ and ε is 0.91 + 12i. By 5 eV that cross-section has risen further, to 58. The sphere's plasmon needs ε₁ near −3.5 and a small ε₂."]}, "run_times": {"this_property": ["r²SCAN single point with independent-particle optics (9 atoms, 432 k-points, 139 bands, k·p interpolation between the k-points, spin-polarised): 75 s on 4 vCPUs (AMD EPYC)."]}}